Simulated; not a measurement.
{"formula": "Mg2Al2S5", "space_group": "P-3m1", "property": "point defect", "of": {"defect": "Sc on Mg's site"}, "method": {"name": "HSE06 supercell at one k-point, with the atoms held where r²SCAN+rVV10 left them after a search in PBEsol, and corrected for its size", "program": "VASP 6.6.1, with our DFT code for the band gap and the permittivities, and pydefect 0.10.1 for the correction"}, "notes": ["Charges from +1 to −1 were calculated, in a supercell of 63 atoms whose images lie 9.7 Å apart. There, at one mean-value k-point, away from Γ, VASP relaxed eleven defect structures with PBEsol, and then, with r²SCAN+rVV10, the best at each charge that the defect held. A relaxation stops, often at its first step in the second functional, once it is predicted to gain under 4 meV more in the first or 8 meV in the second, and that gain is counted. One that runs out of steps may have up to 50 meV left. The size correction (after Kumagai and Oba) uses a static permittivity of 6.6 to 9.6 by axis.", "Only the nearest neighbours are listed, so longer bonds may be left out.", "The remaining notes are on the crystal's structure and ground state.", "The gap in r²SCAN+rVV10 is typically 20 to 30% too narrow, by our tests."], "caution": "Some of these results are doubtful; see the notes after them.", "structure": {"cell": {"a": 3.683, "c": 15.205}, "sites": [["Mg", "2d", "1/3", "2/3", 0.0992], ["Al", "2d", "1/3", "2/3", 0.6692], ["S", "1a", 0, 0, 0], ["S", "2d", "1/3", "2/3", 0.3934], ["S", "2d", "1/3", "2/3", 0.811]], "relaxed_in": "r²SCAN+rVV10", "starting_structure": "a calculated one, made by putting other elements into a structure from the Materials Project or the Crystallography Open Database and relaxing it with the learned potential PET-OMat"}, "values": {"host_band_gap_eV": 2.94, "stable_charges": null, "transition_levels": [{"charges": "+1/-1", "above_valence_band_eV": null, "below_conduction_band_eV": null}]}, "ground_state": {"method": "r²SCAN+rVV10", "program": "our DFT code", "energy_above_hull_meV_per_atom": 29, "magnetic_order": "none"}, "notes_on_the_results": {"notes": ["VASP then ran HSE06 on two of the defect's structures and on the perfect cell, with the atoms held. Those are the states that were stable in r²SCAN or might become so, with any other spin that lay lowest in PBEsol but that neither of the two could hold, and the hybrid hasn't tested any other charge. The valence-band top is the perfect cell's highest level, moved by r²SCAN's step from its k-point to the true top, and the gap of 2.9 eV is HSE06's by our DFT code.", "As the Fermi level rises through the gap, the defect's charge seems to go from +1 to −1. (+1/−1) isn't settled: at a charge of 0, the search for a trapped electron found only one that has at most a quarter of its orbital on any one atom, and whose depth this method can't give. Whatever that state's energy, the charges +1 and −1 cross 2.59 eV above the valence-band top and 0.35 eV below the conduction-band bottom, so the donor level is at least that deep. The charge of −1 may not be stable at all, since the state at a charge of 0 may lie lower.", "Counting from the valence-band top, the study from r²SCAN+rVV10's energies, in the same gap, has (+1/−1) unsettled at 2.60 eV. Not all of that study's levels are settled.", "At a charge of +1, it has 6 S at 2.56 Å, where Mg had 6 S at 2.53 to 2.61 Å. At a charge of −1, it has 6 S at 2.51 to 2.63 Å, where Mg had 6 S at 2.53 to 2.61 Å.", "Where Sc has a partly filled d or f shell, its levels are less sure, since its structures and spins come from semilocal functionals, and a hybrid too can misplace such a shell. At a charge of −1 the extra electrons spread widely from each of the search's usual starting structures that settled in PBEsol, whose conduction band lies too low. So four distorted starting structures were relaxed again at a k-point where that band lies 0.18 eV higher. The lowest structure that kept those electrons localised was relaxed in r²SCAN+rVV10 at the usual k-point, and kept them there too.", "HSE06 often makes so wide a gap too narrow, by a few tenths of an eV or, in the widest, by over 2 eV, so levels may lie further from one edge or both than is given, and one just inside the true gap may be missed."], "on_the_method": {"known_error": "Twenty donors' levels were 0.13 eV from measured ones on average, but the eight deeper than 0.1 eV were 0.3 off and the worst 1.2."}}, "run_times": {"this_property": ["Our DFT code, r²SCAN single point, 2 runs (9 atoms): 6 s (300 k-points) and 8 s (72 k-points) on 4 vCPUs (AMD EPYC).", "Our DFT code, r²SCAN single point with band energies, 2 runs (9 atoms, 72 k-points): 7 s (bands at 26 k-points) and 11 s (bands at 74 k-points) on 4 vCPUs (AMD EPYC).", "Our DFT code, HSE06 single point with band energies (9 atoms, 72 k-points, bands at 1 k-point): 22 s on 16 vCPUs (AMD EPYC).", "Our DFT code, r²SCAN single point with band energies (9 atoms, 144 k-points, bands at 4 k-points): 6 s on 4 vCPUs (Intel Xeon 6975P-C).", "Our DFT code, r²SCAN DFPT Γ-point phonons, permittivity and Born charges with their ground state (9 atoms, 144 k-points, further k-points of its own for the field's response): 74 s on 4 vCPUs (Intel Xeon 6975P-C).", "pydefect, finite-size charge corrections, 17 runs: 2 to 3 s each on 4 vCPUs, summing to 35 s.", "Its runs, timed or not, include those on the perfect crystal, and the semilocal search for the defect's structures."]}}